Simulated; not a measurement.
{"series": "Ions by the loss of X from AlClX2, in the gas", "what_changes": "the ligand X", "about": "These values are gathered from the members' own records, and the series may have further members that aren't given here. A pair of members is compared in the methods that have both. The methods disagree on it if two put it in opposite orders, each by more than any stated margin, and it's otherwise too close to tell if one is within that margin. Signs are counted likewise. A percentage is null where the mean size is within the margin. Agreement between methods doesn't show that they're right.", "quantities": [{"quantity": "the threshold at 0 K of dissociative attachment, with the electron on what is lost, in eV", "methods_and_checks": ["A threshold is the least energy that an electron has to bring for the parts at rest, with no barrier or resonance calculated, and a negative one means that the step gives out energy. Single points in PySCF, in a triple-zeta basis with diffuse functions (quadruple zeta for CCSD(T)), on ωB97X-D3(BJ) structures, with a shared spin–orbit shift and, unless the value is vertical, zero-point energy. A member may never have been made. Each ion has the lowest form that any start reached. Other isomers weren't searched for, and may lie lower. Thresholds of attachment aren't checked against measurements."], "members": [{"member": "e⁻ + AlH2Cl → AlHCl + H⁻ (X = H)", "ωB97M-V": 2.84, "PBE0-D3(BJ)": 2.76, "r²SCAN-D4": 2.7, "B2GP-PLYP-D3(BJ)": 2.96, "CCSD(T)": 2.86}, {"member": "e⁻ + AlMe2Cl → AlMeCl + CH3⁻ (X = Me)", "ωB97M-V": 3.58, "PBE0-D3(BJ)": 3.47, "r²SCAN-D4": 3.39, "B2GP-PLYP-D3(BJ)": 3.51, "CCSD(T)": 3.49}, {"member": "e⁻ + AlEt2Cl → AlEtCl + C2H5⁻ (X = Et)", "ωB97M-V": 3.59, "PBE0-D3(BJ)": 3.48, "r²SCAN-D4": 3.39, "B2GP-PLYP-D3(BJ)": 3.53, "CCSD(T)": 3.51}, {"member": "e⁻ + AlF2Cl → AlFCl + F⁻ (X = F)", "ωB97M-V": 3.3, "PBE0-D3(BJ)": 3.12, "r²SCAN-D4": 3.19, "B2GP-PLYP-D3(BJ)": 3.22, "CCSD(T)": 3.34}, {"member": "e⁻ + AlClBr2 → AlClBr + Br⁻ (X = Br)", "ωB97M-V": 0.97, "PBE0-D3(BJ)": 0.85, "r²SCAN-D4": 0.83, "B2GP-PLYP-D3(BJ)": 0.93, "CCSD(T)": 0.96}, {"member": "e⁻ + AlCl(NH2)2 → AlCl(NH2) + NH2⁻ (X = NH2, amido)", "ωB97M-V": 3.99, "PBE0-D3(BJ)": 3.83, "r²SCAN-D4": 3.78, "B2GP-PLYP-D3(BJ)": 3.89, "CCSD(T)": 3.88}, {"member": "e⁻ + AlCl(NMe2)2 → AlCl(NMe2) + NMe2⁻ (X = NMe2, dimethylamido)", "ωB97M-V": 3.51, "PBE0-D3(BJ)": 3.27, "r²SCAN-D4": 3.16, "B2GP-PLYP-D3(BJ)": 3.43, "CCSD(T)": 3.45}, {"member": "e⁻ + AlCl(OH)2 → AlCl(OH) + OH⁻ (X = OH, hydroxo)", "ωB97M-V": 3.8, "PBE0-D3(BJ)": 3.64, "r²SCAN-D4": 3.64, "B2GP-PLYP-D3(BJ)": 3.7, "CCSD(T)": 3.74}], "agreement": {"margin": 0.05, "all methods": {"on_each_member's_sign": {"agree": 8, "disagree": 0}, "on_each_pair's_order": {"agree": 25, "disagree": 0, "too_close_to_tell": 3}}, "PBE0-D3(BJ) against ωB97M-V": {"on_each_member's_sign": {"agree": 8, "disagree": 0}, "on_each_pair's_order": {"agree": 27, "disagree": 0, "too_close_to_tell": 1}, "mean_difference": -0.145, "mean_absolute_difference_as_percent_of_the_mean_size": 4.5, "mean_absolute_difference_in_changes_between_members_as_percent_of_their_mean_size": 6.2}, "r²SCAN-D4 against ωB97M-V": {"on_each_member's_sign": {"agree": 8, "disagree": 0}, "on_each_pair's_order": {"agree": 26, "disagree": 0, "too_close_to_tell": 2}, "mean_difference": -0.187, "mean_absolute_difference_as_percent_of_the_mean_size": 5.9, "mean_absolute_difference_in_changes_between_members_as_percent_of_their_mean_size": 8.3}, "B2GP-PLYP-D3(BJ) against ωB97M-V": {"on_each_member's_sign": {"agree": 8, "disagree": 0}, "on_each_pair's_order": {"agree": 27, "disagree": 0, "too_close_to_tell": 1}, "mean_difference": -0.0512, "mean_absolute_difference_as_percent_of_the_mean_size": 2.5, "mean_absolute_difference_in_changes_between_members_as_percent_of_their_mean_size": 7.1}, "CCSD(T) against ωB97M-V": {"on_each_member's_sign": {"agree": 8, "disagree": 0}, "on_each_pair's_order": {"agree": 26, "disagree": 0, "too_close_to_tell": 2}, "mean_difference": -0.0437, "mean_absolute_difference_as_percent_of_the_mean_size": 1.8, "mean_absolute_difference_in_changes_between_members_as_percent_of_their_mean_size": 6.7}}}, {"quantity": "the threshold at 0 K of dissociative ionisation, in eV", "methods_and_checks": ["A threshold is the least energy that an electron has to bring for the parts at rest, with no barrier or resonance calculated, and a negative one means that the step gives out energy. Single points in PySCF, in a triple-zeta basis with diffuse functions (quadruple zeta for CCSD(T)), on ωB97X-D3(BJ) structures, with a shared spin–orbit shift and, unless the value is vertical, zero-point energy. A member may never have been made. Each ion has the lowest form that any start reached. Other isomers weren't searched for, and may lie lower. The check that follows covers only the members that are marked as within it. On 16 measured thresholds of dissociative ionisation (of halomethanes, three hydrides and three carbonyls), ωB97M-V is off by a mean of 0.25 eV (2.1%), which passes the limit of 3% that was set beforehand, as do its trends."], "members": [{"member": "e⁻ + AlH2Cl → AlHCl⁺ + H + 2 e⁻ (X = H)", "ωB97M-V": 10.92, "PBE0-D3(BJ)": 10.89, "r²SCAN-D4": 10.96, "B2GP-PLYP-D3(BJ)": 10.88, "CCSD(T)": 10.99}, {"member": "e⁻ + AlMe2Cl → AlMeCl⁺ + CH3 + 2 e⁻ (X = Me)", "ωB97M-V": 10.45, "PBE0-D3(BJ)": 10.42, "r²SCAN-D4": 10.32, "B2GP-PLYP-D3(BJ)": 10.37, "CCSD(T)": 10.49}, {"member": "e⁻ + AlEt2Cl → AlEtCl⁺ + C2H5 + 2 e⁻ (X = Et)", "ωB97M-V": 10.07, "PBE0-D3(BJ)": 10.0, "r²SCAN-D4": 9.92, "B2GP-PLYP-D3(BJ)": 10.0, "CCSD(T)": 10.15}, {"member": "e⁻ + AlF2Cl → AlFCl⁺ + F + 2 e⁻ (X = F)", "ωB97M-V": 14.74, "PBE0-D3(BJ)": 14.67, "r²SCAN-D4": 14.82, "B2GP-PLYP-D3(BJ)": 14.77, "CCSD(T)": 14.87}, {"member": "e⁻ + AlClBr2 → AlClBr⁺ + Br + 2 e⁻ (X = Br)", "ωB97M-V": 11.8, "PBE0-D3(BJ)": 11.9, "r²SCAN-D4": 11.97, "B2GP-PLYP-D3(BJ)": 11.83, "CCSD(T)": 11.9}, {"member": "e⁻ + AlCl(NH2)2 → AlCl(NH2)⁺ + NH2 + 2 e⁻ (X = NH2, amido)", "ωB97M-V": 11.82, "PBE0-D3(BJ)": 11.75, "r²SCAN-D4": 11.74, "B2GP-PLYP-D3(BJ)": 11.81, "CCSD(T)": 11.89}, {"member": "e⁻ + AlCl(NMe2)2 → AlCl(NMe2)⁺ + NMe2 + 2 e⁻ (X = NMe2, dimethylamido)", "ωB97M-V": 10.96, "PBE0-D3(BJ)": 10.86, "r²SCAN-D4": 10.81, "B2GP-PLYP-D3(BJ)": 10.95, "CCSD(T)": 11.06}, {"member": "e⁻ + AlCl(OH)2 → AlCl(OH)⁺ + OH + 2 e⁻ (X = OH, hydroxo)", "ωB97M-V": 12.96, "PBE0-D3(BJ)": 12.89, "r²SCAN-D4": 12.96, "B2GP-PLYP-D3(BJ)": 12.97, "CCSD(T)": 13.07}], "agreement": {"margin": 0.05, "all methods": {"on_each_member's_sign": {"agree": 8, "disagree": 0}, "on_each_pair's_order": {"agree": 26, "disagree": 1, "too_close_to_tell": 1}}, "PBE0-D3(BJ) against ωB97M-V": {"on_each_member's_sign": {"agree": 8, "disagree": 0}, "on_each_pair's_order": {"agree": 26, "disagree": 0, "too_close_to_tell": 2}, "mean_difference": -0.0425, "mean_absolute_difference_as_percent_of_the_mean_size": 0.6, "mean_absolute_difference_in_changes_between_members_as_percent_of_their_mean_size": 3.5}, "r²SCAN-D4 against ωB97M-V": {"on_each_member's_sign": {"agree": 8, "disagree": 0}, "on_each_pair's_order": {"agree": 26, "disagree": 0, "too_close_to_tell": 2}, "mean_difference": -0.0275, "mean_absolute_difference_as_percent_of_the_mean_size": 0.9, "mean_absolute_difference_in_changes_between_members_as_percent_of_their_mean_size": 8.2}, "B2GP-PLYP-D3(BJ) against ωB97M-V": {"on_each_member's_sign": {"agree": 8, "disagree": 0}, "on_each_pair's_order": {"agree": 26, "disagree": 0, "too_close_to_tell": 2}, "mean_difference": -0.0175, "mean_absolute_difference_as_percent_of_the_mean_size": 0.3, "mean_absolute_difference_in_changes_between_members_as_percent_of_their_mean_size": 2.9}, "CCSD(T) against ωB97M-V": {"on_each_member's_sign": {"agree": 8, "disagree": 0}, "on_each_pair's_order": {"agree": 26, "disagree": 0, "too_close_to_tell": 2}, "mean_difference": 0.0875, "mean_absolute_difference_as_percent_of_the_mean_size": 0.7, "mean_absolute_difference_in_changes_between_members_as_percent_of_their_mean_size": 1.9}}}, {"quantity": "the threshold at 0 K of dissociative attachment, with the electron on what remains, in eV", "methods_and_checks": ["A threshold is the least energy that an electron has to bring for the parts at rest, with no barrier or resonance calculated, and a negative one means that the step gives out energy. Single points in PySCF, in a triple-zeta basis with diffuse functions (quadruple zeta for CCSD(T)), on ωB97X-D3(BJ) structures, with a shared spin–orbit shift and, unless the value is vertical, zero-point energy. A member may never have been made. Each ion has the lowest form that any start reached. Other isomers weren't searched for, and may lie lower. Thresholds of attachment aren't checked against measurements."], "members": [{"member": "e⁻ + AlH2Cl → AlHCl⁻ + H (X = H)", "ωB97M-V": 1.96, "PBE0-D3(BJ)": 1.85, "r²SCAN-D4": 1.99, "B2GP-PLYP-D3(BJ)": 2.0, "CCSD(T)": 1.96}, {"member": "e⁻ + AlMe2Cl → AlMeCl⁻ + CH3 (X = Me)", "ωB97M-V": 2.04, "PBE0-D3(BJ)": 1.98, "r²SCAN-D4": 1.94, "B2GP-PLYP-D3(BJ)": 2.02, "CCSD(T)": 1.96}, {"member": "e⁻ + AlEt2Cl → AlEtCl⁻ + C2H5 (X = Et)", "ωB97M-V": 1.73, "PBE0-D3(BJ)": 1.66, "r²SCAN-D4": 1.61, "B2GP-PLYP-D3(BJ)": 1.73, "CCSD(T)": 1.67}, {"member": "e⁻ + AlF2Cl → AlFCl⁻ + F (X = F)", "ωB97M-V": 4.35, "PBE0-D3(BJ)": 4.26, "r²SCAN-D4": 4.52, "B2GP-PLYP-D3(BJ)": 4.48, "CCSD(T)": 4.48}, {"member": "e⁻ + AlClBr2 → AlClBr⁻ + Br (X = Br)", "ωB97M-V": 1.69, "PBE0-D3(BJ)": 1.81, "r²SCAN-D4": 1.99, "B2GP-PLYP-D3(BJ)": 1.84, "CCSD(T)": 1.79}, {"member": "e⁻ + AlCl(NH2)2 → AlCl(NH2)⁻ + NH2 (X = NH2, amido)", "ωB97M-V": 2.87, "PBE0-D3(BJ)": 2.77, "r²SCAN-D4": 2.82, "B2GP-PLYP-D3(BJ)": 2.92, "CCSD(T)": 2.86}, {"member": "e⁻ + AlCl(NMe2)2 → AlCl(NMe2)⁻ + NMe2 (X = NMe2, dimethylamido)", "ωB97M-V": 2.12, "PBE0-D3(BJ)": 2.01, "r²SCAN-D4": 2.01, "B2GP-PLYP-D3(BJ)": 2.24, "CCSD(T)": 2.19}, {"member": "e⁻ + AlCl(OH)2 → AlCl(OH)⁻ + OH (X = OH, hydroxo)", "ωB97M-V": 3.46, "PBE0-D3(BJ)": 3.37, "r²SCAN-D4": 3.53, "B2GP-PLYP-D3(BJ)": 3.58, "CCSD(T)": 3.55}], "agreement": {"margin": 0.05, "all methods": {"on_each_member's_sign": {"agree": 8, "disagree": 0}, "on_each_pair's_order": {"agree": 21, "disagree": 0, "too_close_to_tell": 7}}, "PBE0-D3(BJ) against ωB97M-V": {"on_each_member's_sign": {"agree": 8, "disagree": 0}, "on_each_pair's_order": {"agree": 25, "disagree": 0, "too_close_to_tell": 3}, "mean_difference": -0.0638, "mean_absolute_difference_as_percent_of_the_mean_size": 3.7, "mean_absolute_difference_in_changes_between_members_as_percent_of_their_mean_size": 6.5}, "r²SCAN-D4 against ωB97M-V": {"on_each_member's_sign": {"agree": 8, "disagree": 0}, "on_each_pair's_order": {"agree": 22, "disagree": 0, "too_close_to_tell": 6}, "mean_difference": 0.0237, "mean_absolute_difference_as_percent_of_the_mean_size": 4.7, "mean_absolute_difference_in_changes_between_members_as_percent_of_their_mean_size": 16.4}, "B2GP-PLYP-D3(BJ) against ωB97M-V": {"on_each_member's_sign": {"agree": 8, "disagree": 0}, "on_each_pair's_order": {"agree": 26, "disagree": 0, "too_close_to_tell": 2}, "mean_difference": 0.0738, "mean_absolute_difference_as_percent_of_the_mean_size": 3.1, "mean_absolute_difference_in_changes_between_members_as_percent_of_their_mean_size": 7.1}, "CCSD(T) against ωB97M-V": {"on_each_member's_sign": {"agree": 8, "disagree": 0}, "on_each_pair's_order": {"agree": 26, "disagree": 0, "too_close_to_tell": 2}, "mean_difference": 0.03, "mean_absolute_difference_as_percent_of_the_mean_size": 2.7, "mean_absolute_difference_in_changes_between_members_as_percent_of_their_mean_size": 8.8}}}]}